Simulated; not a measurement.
{"formula": "MgP2O6", "space_group": "C2/c", "property": "point defect", "of": {"defect": "O vacancy", "site": ["O", "8f", 0.0289, 0.3809, 0.4033]}, "method": {"name": "HSE06 supercell at one k-point, with the atoms held where r²SCAN left them after a search in PBEsol, and corrected for its size", "program": "VASP 6.6.1, with our DFT code for the band gap and the permittivities, and pydefect 0.10.1 for the correction", "known_error": "Seven anion vacancies' levels were 0.5 eV from measured ones on average."}, "notes": ["Only the nearest neighbours are listed, so longer bonds may be left out.", "The remaining notes are on the crystal's structure and ground state.", "The gap in r²SCAN is typically 20 to 30% too narrow, by our tests."], "caution": "Some of these results are doubtful; see the notes after them.", "values": {"host_band_gap_eV": 7.74, "stable_charges": [2, 1, 0], "further_charges_may_be_stable": true, "transition_levels": [{"charges": "+2/+1", "above_valence_band_eV": 1.46, "below_conduction_band_eV": 6.28}, {"charges": "+1/0", "above_valence_band_eV": 1.93, "below_conduction_band_eV": 5.81}]}, "structure": {"cell": {"a": 11.749, "b": 8.261, "c": 9.982, "beta": 119.04}, "sites": [["Mg", "4c", 0.25, 0.25, 0], ["Mg", "4e", 0, 0.5526, 0.25], ["P", "8f", 0.0088, 0.2383, 0.4768], ["P", "8f", 0.1972, 0.0096, 0.6967], ["O", "8f", 0.0289, 0.3809, 0.4033], ["O", "8f", 0.0493, 0.2588, 0.9185], ["O", "8f", 0.0759, 0.1072, 0.1517], ["O", "8f", 0.1444, 0.146, 0.5665], ["O", "8f", 0.2016, 0.4191, 0.8246], ["O", "8f", 0.2333, 0.0795, 0.8474]], "relaxed_in": "r²SCAN", "starting_structure": "a calculated one from the Materials Project"}, "ground_state": {"method": "r²SCAN", "program": "our DFT code", "energy_above_hull_meV_per_atom": 0, "magnetic_order": "none"}, "notes_on_the_results": {"notes": ["Charges from +2 to 0 were calculated, in a supercell of 108 atoms whose images lie 10.0 Å apart. There, at one mean-value k-point, away from Γ, VASP relaxed eight defect structures with PBEsol, and then, with r²SCAN, the best at each charge that the defect held. A relaxation stops, often at its first step in the second functional, once it is predicted to gain under 4 meV more in the first or 8 meV in the second, and that gain is counted. One that runs out of steps may have up to 50 meV left. The size correction (after Kumagai and Oba) uses a static permittivity of 4.6 to 6.0 by axis. Of three sites it is on the one that is lowest at a charge of +2, by 0.05 and 0.86 eV in PBEsol. Its other charges were started only there, and on another site its levels may differ. Of the six sites that O has, only three were calculated.", "VASP then ran HSE06 on three of the defect's structures and on the perfect cell, with the atoms held. Those are the states that were stable in r²SCAN or might become so, and the hybrid hasn't tested any other charge. The valence-band top is the perfect cell's highest level, moved by r²SCAN's step from its k-point to the true top, and the gap of 7.7 eV is HSE06's by our DFT code.", "As the Fermi level rises through the gap, the defect's charge goes from +2 to +1, then 0. (+2/+1) lies 1.46 eV above the valence-band top and 6.28 eV below the conduction-band bottom. (+1/0) lies 1.93 eV above the valence-band top and 5.81 eV below the conduction-band bottom. No negative state was found to be stable in the gap.", "Counting from the valence-band top, the study from r²SCAN's energies, in the same gap, has (+2/+1) at 1.33 eV; (+1/0) at 2.03 eV.", "At a charge of +2, one P atom nearby moves 1.0 Å away from the site, and then has 4 O at 1.46 to 1.70 Å. At a charge of +1, with one unpaired electron and 72% of the atoms' spin on one P and one O, its nearest P (at first 1.47 Å away) moves about 0.15 Å outwards. At a charge of 0, its nearest P (at first 1.47 Å away) moves about 0.15 Å inwards.", "No run was made at a negative charge, since the search stops where PBEsol shows no level of the defect's own for more electrons, so such a state isn't ruled out.", "HSE06 often makes so wide a gap too narrow, by a few tenths of an eV or, in the widest, by over 2 eV, so levels may lie further from one edge or both than is given, and one just inside the true gap may be missed.", "Another form of this crystal is 2 meV per atom lower, so this one may be unstable to a distortion that this supercell can't hold."]}, "run_times": {"this_property": ["Our DFT code, r²SCAN single point (36 atoms, 30 k-points): 37 s on 4 vCPUs (AMD EPYC).", "Our DFT code, HSE06 single point with band energies (36 atoms, 16 k-points, bands at 1 k-point): 1.8 min on 16 vCPUs (AMD EPYC).", "Our DFT code, r²SCAN single point with band energies (36 atoms, 48 k-points, bands at 4 k-points): 10 s on 16 vCPUs (AMD EPYC).", "Our DFT code, r²SCAN DFPT Γ-point phonons, permittivity and Born charges with their ground state (36 atoms, 30 k-points, further k-points of its own for the field's response): 94 s on 16 vCPUs (AMD EPYC).", "pydefect, finite-size charge corrections, 10 runs: 2 to 4 s each on 4 vCPUs, summing to 29 s.", "Its runs, timed or not, include those on the perfect crystal, and the semilocal search for the defect's structures."]}}